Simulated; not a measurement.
{"formula": "Nd5Tc2O12", "space_group": "C2/m", "property": "magnetic ground state among collinear orders", "method": {"name": "r²SCAN", "program": "our DFT code", "known_error": "On insulators without a U in our tests, it told rightly whether a magnet has a net moment or is an antiferromagnet in 124 of 135, missed measured ordered moments by 0.4 μB on average, and gave an order to 9 of 22 that really have none. Its competing phases and elements may have used any of our builds. Put on one zero, their energies agreed within 0.13 meV per atom in nine of ten, but about one magnetic run in fifty ended in another state."}, "notes": ["The moments are spins alone, and a site's is that within a sphere whose radius is about 0.4 of its atom's shortest bond. That holds only a third to three quarters of a 4d or 5d ion's spin.", "A label such as O4 counts that element's sites, in the structure's order.", "Nd is calculated as trivalent, with its 4f electrons held in the core, so their moment and levels are left out. Its PAW file is pslibrary's, regenerated with an added f projector that was set by agreement with VASP."], "caution": "Some of these results are doubtful; see the notes after them.", "structure": {"cell": {"a": 12.816, "b": 5.821, "c": 7.74, "beta": 107.72}, "sites": [["Nd", "2a", 0, 0, 0], ["Nd", "4i", 0.3071, 0, 0.1443], ["Nd", "4i", 0.3121, 0, 0.6683], ["Tc", "4h", 0, 0.2222, 0.5], ["O", "4i", 0.0008, 0, 0.6936], ["O", "4i", 0.4992, 0, 0.3329], ["O", "8j", 0.1551, 0.2514, 0.0772], ["O", "8j", 0.1588, 0.2493, 0.5784]], "relaxed_in": "r²SCAN", "starting_structure": "a calculated one from the Open Quantum Materials Database"}, "values": {"magnetic_order_without_4f_moments": "antiferromagnetic", "kind_of_order_is_decided_in_this_method": true, "net_moment_without_4f_moments_μB_per_formula_unit": 0.0, "site_moments_without_4f_moments_μB": {"Tc": [0.99, -0.99], "O4": [0.09, -0.09]}, "list_of_orders": [{"order": "the ground state's order (spins opposed in all of the Tc–Tc pairs at 2.58 Å, none at 3.25 Å, half at 6.41 Å and none at 7.74 Å)", "energy_meV_per_magnetic_atom": -65}, {"order": "spins opposed in all of the Tc–Tc pairs at 2.58 Å, none at 3.25 Å, half at 6.41 Å and all at 7.74 Å", "energy_meV_per_magnetic_atom": -64}, {"order": "spins opposed in all of the Tc–Tc pairs at 2.58 Å, all at 3.25 Å, all at 6.41 Å and all at 7.74 Å", "energy_meV_per_magnetic_atom": -12.2}, {"order": "spins opposed in all of the Tc–Tc pairs at 2.58 Å, all at 3.25 Å, none at 6.41 Å and none at 7.74 Å", "energy_meV_per_magnetic_atom": -12.1}, {"order": "parallel spins", "energy_meV_per_magnetic_atom": 0}]}, "ground_state": {"method": "r²SCAN", "program": "our DFT code", "energy_above_hull_meV_per_atom": 0}, "notes_on_the_results": {"notes": ["By their coarse meshes of k-points, the list's energies can be several meV off.", "Spins are opposed in all of the Tc–Tc pairs at 2.59 Å and in none at 3.23 Å. The spins form (110) layers 2.3 to 2.9 Å apart, two up and two down.", "This is the lowest state found from 14 collinear starts. The list's distances and energies, per Tc, are from rougher runs with fewer k-points, on the structure relaxed from parallel spins. With the two compared states relaxed and with the full k-points, this state lies 69 meV per Tc below parallel spins. The list leaves out further states, from −11.9 up.", "Without a U, the gap in r²SCAN of a compound with moments on an open d shell can be several times too narrow."]}}